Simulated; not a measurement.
{"formula": "CsLaCuO3", "space_group": "C2/m", "property": "magnetic ground state among collinear orders", "method": {"name": "r²SCAN", "program": "dft", "known_error": "On insulators without a U in our tests, it told rightly whether a magnet has a net moment or is an antiferromagnet in 124 of 135, missed measured ordered moments by 0.4 μB on average, and gave an order to 9 of 22 that really have none. Its competing phases and elements may have used any of our builds. Put on one zero, their energies agreed within 0.13 meV per atom in nine of ten, but about one magnetic run in fifty ended in another state."}, "notes": ["The moments are spins alone, and a site's is that within a sphere whose radius is about 0.4 of its atom's shortest bond.", "A label such as O2 counts that element's sites, in the structure's order.", "r²SCAN binds monovalent Cu in oxides too weakly against divalent Cu and the metal, by about 0.1 eV for each Cu atom in our test against measurement. So it makes Cu₂O unstable against CuO and Cu, though the real one is stable."], "caution": "Some of these results are doubtful; see the notes after them.", "values": {"magnetic_order": "antiferromagnetic", "kind_of_order_is_decided_in_this_method": true, "net_moment_μB_per_formula_unit": 0.0, "site_moments_μB": {"Cu": [0.45, -0.45], "O2": [0.05, -0.05], "O3": [0.07, -0.07]}, "list_of_orders": [{"order": "the ground state's order (spins opposed in all of the Cu–Cu pairs at 3.19 Å, all at 3.99 Å and none at 4.92 Å)", "energy_meV_per_magnetic_atom": -77}, {"order": "spins opposed in all of the Cu–Cu pairs at 3.19 Å, all at 3.99 Å and all at 4.92 Å", "energy_meV_per_magnetic_atom": -77}, {"order": "spins opposed in none of the Cu–Cu pairs at 3.19 Å, all at 3.99 Å and all at 4.92 Å", "energy_meV_per_magnetic_atom": -76}, {"order": "spins opposed in none of the Cu–Cu pairs at 3.19 Å, all at 3.99 Å and none at 4.92 Å", "energy_meV_per_magnetic_atom": -76}, {"order": "no moments", "energy_meV_per_magnetic_atom": 0}]}, "structure": {"cell": {"a": 13.373, "b": 3.981, "c": 8.092, "beta": 104.41}, "sites": [["Cs", "4i", 0.1413, 0, 0.0634], ["La", "4i", 0.1489, 0, 0.5759], ["Cu", "4i", 0.4889, 0, 0.6925], ["O", "4i", 0.0104, 0, 0.3165], ["O", "4i", 0.3383, 0, 0.6208], ["O", "4i", 0.3633, 0, 0.2483]], "relaxed_in": "r²SCAN", "starting_structure": "a calculated one from the Alexandria database"}, "ground_state": {"method": "r²SCAN", "program": "dft", "energy_above_hull_meV_per_atom": 16}, "notes_on_the_results": {"notes": ["By their coarse meshes of k-points, the list's energies can be several meV off.", "Spins are opposed in all of the Cu–Cu pairs at 3.20 Å and in all at 3.98 Å. The spins form (1 1 −1) layers 1.4 to 2.1 Å apart, two up and two down. The pairs that O bridges at over 140° are Cu–O–Cu at 3.98 Å (176°), all opposed.", "This is the lowest state found from 15 collinear starts. The list's distances and energies, per Cu, are from rougher runs with fewer k-points, on the structure relaxed from parallel spins. With the two compared states relaxed and with the full k-points, this state lies 71 meV per Cu below the state without moments. In the list, the state at 0 is a metal.", "Without a U, the gap in r²SCAN of a compound with moments on an open d shell can be several times too narrow."]}}